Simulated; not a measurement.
{"formula": "YHfIn6", "space_group": "P4/mmm", "property": "optical response and colour of a metal", "method": {"name": "r²SCAN", "program": "dft", "known_error": "In our tests on 21 metals, its reflectance near 633 nm missed the measured one by 4 percentage points in the median, but by 19 to 28 in copper, TiN and AuAl₂, and in an earlier test by 38 in VN."}, "notes": ["The spectrum is that of independent particles, without local fields or spin–orbit coupling. The free electrons' damping isn't calculated, but taken as 0.1 eV. The transitions between bands are smeared by 0.1 eV, and their lifetimes, which would smooth peaks and dips, are left out.", "A reflectance is a flat surface's at normal incidence, and the colour is that of its mirror reflection in daylight. They and ε are means over polarisations. The film is free-standing and has that mean ε, and the sunlight is AM1.5G. The sphere is far smaller than the wavelength, and a value for a range is a mean over photon energy.", "The lowest plasmon is taken as the first energy at which ε₁ rises through zero with an ε₂ under 2, or under 5 if that zero is sharp. The strongest peak of energy loss can lie far higher. Over 8 eV ε₁ often grazes zero, so the plasmon can be many eV wide, and another zero could have counted. Its energy hasn't been tested against measurement."], "values": {"unscreened_plasma_energy_of_free_electrons_eV": 5.26, "polarisation_of_plasmon_and_onset": "none, as they are those of the mean ε", "lowest_plasmon_eV": 12.38, "interband_onset_eV": null, "reflectance_percent": {"450 nm": 62, "550 nm": 66, "633 nm": 65, "650 nm": 65}, "permittivity_at_633_nm": {"ε1": -8.6, "ε2": 26}, "interband_ε2": {"0.5 eV": 127, "0.75 eV": 54, "1 eV": 26, "1.25 eV": 22, "1.5 eV": 29, "2 eV": 26, "3 eV": 13, "5 eV": 8.2}, "plasmonic_quality_−ε1/ε2_at_633_nm": 0.33, "colour_CIELAB": {"L*": 85, "a*": -3, "b*": 2, "C*": 4}, "sunlight_absorbed_by_an_opaque_piece_percent": 31, "daylight_through_a_10_nm_film_percent": 16, "width_of_hyperbolic_range_eV": 0.0, "absorption_of_a_small_sphere_in_water_um2_per_um3": {"400 to 700 nm": 13, "700 to 1350 nm": 4.3}, "mean_interband_ε2_from_800_to_2500_nm": 43}, "structure": {"cell": {"a": 4.547, "c": 9.026}, "sites": [["Y", "1a", 0, 0, 0], ["Hf", "1b", 0, 0, 0.5], ["In", "1c", 0.5, 0.5, 0], ["In", "1d", 0.5, 0.5, 0.5], ["In", "4i", 0, 0.5, 0.2583]], "relaxed_in": "r²SCAN", "starting_structure": "a calculated one from the Alexandria database"}, "ground_state": {"method": "r²SCAN", "program": "dft", "energy_above_hull_meV_per_atom": 39, "magnetic_order": "none"}, "notes_on_the_results": {"notes": ["The free electrons' plasma energy is 5.26 eV (5.2 across c and 5.3 along c). With the transitions between bands, the lowest plasmon lies at 12.38 eV, where the mean ε₁ rises through zero and ε₂, with the free electrons' part, is 0.17.", "Up to 8 eV, the mean ε₂ of the transitions between bands has a local peak of 32 at 1.6 eV. It is already over 1 at 0.3 eV, the lowest energy that is looked at, so no onset is given. A clear window, in which it stays under 1 just above the plasmon, is looked for only where the plasmon lies under 5 eV.", "At 633 nm, depending on the polarisation, it reflects 63% across c and 68% along c, a contrast of 5 points.", "The absorption of a small sphere of it in water has no strong, clear peak between 0.5 and 5 eV, but rises to 54 μm² per μm³ by 5 eV. The sphere's plasmon needs ε₁ near −3.5 and a small ε₂."]}, "run_times": {"this_property": ["r²SCAN single point with independent-particle optics (8 atoms, 300 k-points, 75-point k-mesh for the optics, 122 bands, k·p interpolation between the k-points): 54 s on 4 vCPUs (AMD EPYC)."]}}